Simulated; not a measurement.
{"formula": "LaZn2AlGe", "space_group": "P4/nmm", "property": "relaxed structure and formation energy", "method": {"name": "r²SCAN", "program": "dft", "known_error": "On alloys and other crystals with few anions or none in our tests, it missed measured formation enthalpies by 0.05 eV per atom and volumes by 1.5% on average. Its competing phases and elements may have used one too. Put on one zero, their energies agreed within 0.13 meV per atom in nine of ten, but about one magnetic run in fifty ended in another state."}, "notes": ["A learned potential took the relaxation's first steps, and DFT finished it. No distortion of lower symmetry was looked for, except any that an order of spins or orbitals brings, so the crystal may be unstable against one.", "The hull is built from a list of measured and predicted phases of these elements, in the same method. Most of those were relaxed by a learned potential and then loosely by DFT, which in a few left the potential's cell as it was.", "The states at the Fermi level are averaged over about 0.1 eV.", "A label such as Zn1 counts that element's sites, in the structure's order.", "The formation energy is relative to double hcp La, hcp Zn, fcc Al and diamond Ge.", "Our list of phases has no other structure of this formula, so none was compared."], "structure": {"origin_choice": 2, "cell": {"a": 4.278, "c": 10.698}, "sites": [["La", "2c", 0.25, 0.25, 0.2474], ["Zn", "2a", 0.75, 0.25, 0], ["Zn", "2c", 0.25, 0.25, 0.6331], ["Al", "2b", 0.75, 0.25, 0.5], ["Ge", "2c", 0.25, 0.25, 0.8649]], "relaxed_in": "r²SCAN", "before_relaxation": {"source": "a guess, made by putting other elements into another crystal's structure, and relaxing or resizing it with learned potentials", "space_group": "P4/nmm", "origin_choice": 2, "cell": {"a": 4.273, "c": 10.646}, "sites": [["La", "2c", 0.25, 0.25, 0.247], ["Zn", "2a", 0.75, 0.25, 0], ["Zn", "2c", 0.25, 0.25, 0.6305], ["Al", "2b", 0.75, 0.25, 0.5], ["Ge", "2c", 0.25, 0.25, 0.8643]]}}, "values": {"formation_energy_eV_per_atom": -0.552, "energy_above_hull_meV_per_atom": 0, "cohesive_energy_eV_per_atom": 3.42, "band_gap_eV": 0.0, "states_at_fermi_level_per_eV_per_atom": 0.22, "unenhanced_sommerfeld_coefficient_mJ_per_K2_per_mol_of_atoms": 0.51, "density_g_per_cm3": 6.26, "volume_Å3_per_atom": 19.58, "magnetic_order": "none", "dimensions_of_bonding": 3, "is_polar": false, "nearest_neighbours_Å": {"Zn–Ge": 2.48, "Zn–Al": 2.57, "La–Ge": 3.25}, "neighbours": {"La": "4 Ge at 3.25 Å, 8 Zn (4 at 3.28 and 4 at 3.40 Å) and 4 Al at 3.45 Å", "Zn1": "4 Ge at 2.58 Å, 4 Zn at 3.02 Å and 4 La at 3.40 Å", "Zn2": "1 Ge at 2.48 Å, 4 Al at 2.57 Å and 4 La at 3.28 Å", "Al": "4 Zn at 2.57 Å, 4 Al at 3.02 Å and 4 La at 3.45 Å [distorted cuboctahedron]", "Ge": "5 Zn (1 at 2.48 and 4 at 2.58 Å) and 4 La at 3.25 Å"}, "lowest_mixture_of_other_formulas": [{"formula": "La2Zn6Ge3", "space_group": "P-62m", "share_of_atoms": 0.489, "formation_energy_eV_per_atom": -0.513, "structure_is_from": "the Materials Project"}, {"formula": "LaZn2Al2", "space_group": "I4/mmm", "share_of_atoms": 0.333, "formation_energy_eV_per_atom": -0.507, "structure_is_from": "the Materials Project"}, {"formula": "LaAl2Ge2", "space_group": "P-3m1", "share_of_atoms": 0.111, "formation_energy_eV_per_atom": -0.549, "structure_is_from": "the Materials Project"}, {"formula": "LaAlGe", "space_group": "I4_1md", "share_of_atoms": 0.067, "formation_energy_eV_per_atom": -0.803, "structure_is_from": "the Materials Project"}], "energy_above_that_mixture_meV_per_atom": -18}, "notes_on_the_results": {"notes": ["The relaxed crystal is itself among the listed phases, one built by analogy with a form of LaAu₂AlGe.", "No lower state came from starting with parallel or opposed spins.", "It has no gap, as the valence and conduction bands overlap, by at least 0.57 eV."]}, "run_times": {"relaxation_and_ground_state": ["The learned potential PET-MAD, first guess at the structure, which DFT may not use (10 atoms): 11 s on 4 vCPUs (AMD EPYC).", "r²SCAN single point, 8 runs (10 atoms): from 9 s (192 k-points, light settings) to 24 s (192 k-points, spin-polarised, light settings) on 4 vCPUs (AMD EPYC), summing to 2.1 min.", "r²SCAN single point, 4 runs (20 atoms, spin-polarised, light settings): from 12 s to 19 s (both of those: 96 k-points) on 16 vCPUs (AMD EPYC), summing to 56 s.", "r²SCAN relaxation (10 atoms, 196 k-points, 5 steps): 18 s on 4 vCPUs (AMD EPYC).", "r²SCAN single point with band energies, 2 runs (10 atoms, 256 k-points): 10 s (bands at 130 k-points) and 12 s (bands at 356 k-points) on 16 vCPUs (AMD EPYC).", "r²SCAN single point with band energies, 2 runs (10 atoms, 256 k-points): 13 s (bands at 28 k-points) and 23 s (bands at 45 k-points) on 4 vCPUs (AMD EPYC).", "Together these used 34 vCPU-minutes."]}}